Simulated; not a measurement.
{"formula": "CoRhGa2", "space_group": "Fm-3m", "property": "relaxed structure and formation energy", "method": {"name": "r²SCAN", "program": "dft", "known_error": "On magnetic metals in our tests, it missed measured formation enthalpies by 0.08 eV per atom and volumes by 2% on average. Its competing phases and elements may have used any of our builds. Put on one zero, their energies agreed within 0.13 meV per atom in nine of ten, but about one magnetic run in fifty ended in another state."}, "notes": ["A learned potential took the relaxation's first steps, and DFT finished it. No distortion of lower symmetry was looked for, except any that an order of spins or orbitals brings, so the crystal may be unstable against one.", "The hull is built from a list of measured and predicted phases of these elements, in the same method. Most of those were relaxed by a learned potential and then loosely by DFT, which in a few left the potential's cell as it was.", "In our tests the cohesive energies of 22 transition metals missed by 0.4 eV per atom on average, and a compound carries its elements' errors in proportion.", "The states at the Fermi level are averaged over about 0.1 eV.", "The formation energy is relative to ferromagnetic fcc Co (lower in r²SCAN than its usual form), fcc Rh and α-Ga.", "r²SCAN puts the magnetic metals Cr, Fe and Co too low in energy beside many of their compounds, so one that has been made can seem unstable, most of all where that element is among its competing phases. In our tests, the formation energies of CoSb, Co₂P, Zr₂Co, HfCo₂, FeGe, FeSi and Cr₃Si lay about 0.1 to 0.2 eV per atom above measured ones, but those of Pt's alloys with Cr or Fe (CrPt₃, FePt, FePt₃ and Fe₃Pt) lay about as far below.", "r²SCAN can give a metal moments that are too large, or that the real one lacks, and can choose the wrong order."], "structure": {"cell": {"a": 5.894}, "sites": [["Co", "4a", 0, 0, 0], ["Rh", "4b", 0.5, 0.5, 0.5], ["Ga", "8c", 0.25, 0.25, 0.25]], "relaxed_in": "r²SCAN", "before_relaxation": {"source": "a calculated one from the Alexandria database", "space_group": "Fm-3m", "cell": {"a": 5.933}, "sites": [["Co", "4a", 0, 0, 0], ["Rh", "4b", 0.5, 0.5, 0.5], ["Ga", "8c", 0.25, 0.25, 0.25]]}}, "values": {"formation_energy_eV_per_atom": -0.446, "energy_above_hull_meV_per_atom": 12, "cohesive_energy_eV_per_atom": 4.41, "band_gap_eV": 0.0, "states_at_fermi_level_per_eV_per_atom": 0.25, "unenhanced_sommerfeld_coefficient_mJ_per_K2_per_mol_of_atoms": 0.58, "density_g_per_cm3": 9.77, "volume_Å3_per_atom": 12.8, "magnetic_order": "antiferromagnetic", "kind_of_order_is_decided_in_this_method": true, "net_moment_μB_per_formula_unit": 0.0, "dimensions_of_bonding": 3, "is_polar": false, "nearest_neighbours_Å": {"Co–Ga": 2.55, "Rh–Ga": 2.55}, "neighbours": {"Co": "8 Ga at 2.55 Å and 6 Rh at 2.95 Å", "Rh": "8 Ga at 2.55 Å and 6 Co at 2.95 Å", "Ga": "4 Co at 2.55 Å, 4 Rh at 2.55 Å and 6 Ga at 2.95 Å"}, "lowest_mixture_of_other_formulas": [{"formula": "CoGa", "space_group": "Pm-3m", "share_of_atoms": 0.5, "formation_energy_eV_per_atom": -0.189, "structure_is_from": "the Materials Project"}, {"formula": "RhGa", "space_group": "Pm-3m", "share_of_atoms": 0.5, "formation_energy_eV_per_atom": -0.727, "structure_is_from": "the Materials Project"}], "energy_above_that_mixture_meV_per_atom": 12}, "notes_on_the_results": {"notes": ["Another structure of this formula, one from Alexandria in space group P4/mmm, lies 5 meV per atom below the crystal. That structure has a formation energy of −0.451 eV per atom and 12.7 Å³ per atom, and is listed with 4 atoms in its primitive cell. On its own mesh of k-points, that structure's gap is zero in r²SCAN.", "The relaxed crystal is itself among the listed phases, one built by analogy with a form of RhIrGa₂.", "Its electrons could fill whole bands, but these overlap the next by at least 1.78 eV."]}, "run_times": {"relaxation_and_ground_state": ["The learned potential PET-OMat, first guess at the structure, which DFT may not use (4 atoms): 10 s on 4 vCPUs (AMD EPYC).", "r²SCAN single point, 6 runs: from 5 s (4 atoms, 1,024 k-points, light settings) to 54 s (8 atoms, 864 k-points, spin-polarised) on 4 vCPUs (Intel Xeon), summing to 1.9 min.", "r²SCAN single point (16 atoms, 256 k-points, spin-polarised, light settings): 12 s on 16 vCPUs (Intel Xeon).", "r²SCAN relaxation (4 atoms, 9×9×9 k-mesh, spin-polarised, 4 steps): 27 s on 4 vCPUs (Intel Xeon).", "r²SCAN relaxation (4 atoms, 16×16×16 k-mesh, spin-polarised, 5 steps): 9 s on 16 vCPUs (Intel Xeon).", "r²SCAN single point with band energies (8 atoms, 864 k-points, bands at 207 k-points, spin-polarised): 14 s on 16 vCPUs (Intel Xeon).", "Together these used 19 vCPU-minutes."]}}